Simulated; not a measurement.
{"formula": "La2RuIrIn4", "space_group": "Amm2", "property": "optical response and colour of a metal", "method": {"name": "r²SCAN", "program": "dft", "known_error": "In our tests on 21 metals, its reflectance near 633 nm missed the measured one by 4 percentage points in the median, but by 19 to 28 in copper, TiN and AuAl₂, and in an earlier test by 38 in VN."}, "notes": ["The spectrum is that of independent particles, without local fields or spin–orbit coupling. The free electrons' damping isn't calculated, but taken as 0.1 eV. The transitions between bands are smeared by 0.1 eV, and their lifetimes, which would smooth peaks and dips, are left out.", "A reflectance is a flat surface's at normal incidence, and the colour is that of its mirror reflection in daylight. They and ε are means over polarisations. The film is free-standing and has that mean ε, and the sunlight is AM1.5G. The sphere is far smaller than the wavelength, and a value for a range is a mean over photon energy.", "r²SCAN misplaces the f levels of La, so the transitions from or to them are unreliable.", "The lowest plasmon is taken as the first energy at which ε₁ rises through zero with an ε₂ under 2, or under 5 if that zero is sharp. The strongest peak of energy loss can lie far higher. Over 8 eV ε₁ often grazes zero, so the plasmon can be many eV wide, and another zero could have counted. Its energy hasn't been tested against measurement."], "structure": {"cell": {"a": 8.182, "b": 4.517, "c": 10.086}, "sites": [["La", "2a", 0, 0, 0], ["La", "2b", 0.5, 0, 0.114], ["Ru", "2a", 0, 0, 0.244], ["Ir", "2b", 0.5, 0, 0.8434], ["In", "4c", 0.2012, 0, 0.7039], ["In", "4c", 0.2969, 0, 0.3996]], "relaxed_in": "r²SCAN", "starting_structure": "a calculated one from the Open Quantum Materials Database"}, "values": {"unscreened_plasma_energy_of_free_electrons_eV": 3.41, "least_unscreened_plasma_energy_over_polarisations_eV": 2.99, "polarisation_of_plasmon_and_onset": "along b", "lowest_plasmon_eV": 12.5, "interband_onset_eV": null, "reflectance_percent": {"450 nm": 49, "550 nm": 49, "633 nm": 49, "650 nm": 49}, "permittivity_at_633_nm": {"ε1": 6.9, "ε2": 19}, "interband_ε2": {"0.5 eV": 39, "0.75 eV": 24, "1 eV": 19, "1.25 eV": 19, "1.5 eV": 20, "2 eV": 19, "3 eV": 17, "5 eV": 8.4}, "colour_CIELAB": {"L*": 76, "a*": 0, "b*": 1, "C*": 1}, "sunlight_absorbed_by_an_opaque_piece_percent": 49, "daylight_through_a_10_nm_film_percent": 23, "width_of_hyperbolic_range_eV": 0.0, "absorption_of_a_small_sphere_in_water_um2_per_um3": {"400 to 700 nm": 13, "700 to 1350 nm": 5.8}, "mean_interband_ε2_from_800_to_2500_nm": 22}, "ground_state": {"method": "r²SCAN", "program": "dft", "energy_above_hull_meV_per_atom": 0, "magnetic_order": "none"}, "notes_on_the_results": {"notes": ["The free electrons' plasma energy is 3.41 eV (3.3 along a, 3.9 along b and 3.0 along c). The plasmon is given for light polarised along b, where the crystal conducts best. That polarisation's ε₁ first rises through zero at 0.97 eV, but with an ε₂ of 22 that is too damped to count as a plasmon. The lowest zero that is sharp, or has little loss, is the plasmon at 12.50 eV.", "For light polarised along b, the ε₂ of the transitions between bands is already over 1 at 0.3 eV, the lowest energy that is looked at, so no onset is given. A clear window, in which it stays under 1 just above the plasmon, is looked for only where the plasmon lies under 5 eV.", "At 633 nm, by axis, ε is 7.3 + 13i along a, −1.7 + 19i along b and 15 + 24i along c. Depending on the polarisation, it reflects 42% along a, 55% along b and 52% along c, a contrast of 13 points.", "The absorption of a small sphere of it in water has no strong, clear peak between 0.5 and 5 eV, but rises to 62 μm² per μm³ by 5 eV. The sphere's plasmon needs ε₁ near −3.5 and a small ε₂.", "From 0.41 eV to 1.03 eV, ε₁ is negative for one polarisation and positive for another, and that is the widest of several such stretches. But to count as hyperbolic it has to be larger in size than ε₂ in both, and no such range is 0.05 eV wide. Within that stretch it comes nearest at 0.95 eV, where ε is −4.4 + 13i along a, −0.63 + 22i along b and 9.7 + 29i along c."]}, "run_times": {"this_property": ["r²SCAN single point with independent-particle optics (8 atoms, 400 k-points, 200-point k-mesh for the optics, 141 bands, k·p interpolation between the k-points): 2.8 min on 4 vCPUs (AMD EPYC)."]}}